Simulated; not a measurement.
{"formula": "Pd4GaBi5", "space_group": "C2/m", "property": "plasma frequency and Fermi velocity", "method": {"name": "r²SCAN", "program": "The DFT code and BoltzTraP2 26.3.1", "known_error": "In our tests on 28 metals, its plasma frequencies missed the measured ones by 13% in the median and were mostly too high, most of all in the magnets Fe and FeSn, at 1.7 and 2.6 times the measured."}, "notes": ["BoltzTraP2 interpolated the bands from 1990 irreducible k-points. The sums over the Fermi surface are at 300 K, without spin–orbit coupling. The plasma frequency is Drude's, unscreened. All electrons are taken to have one mean free path λ, which isn't calculated. Correlations that make electrons heavier are left out."], "values": {"plasma_frequency_eV": 4.06, "rms_fermi_velocity_1e5_m_per_s": 6.16, "resistivity_times_mean_free_path_1e-16_ohm_m2": 19.9, "lowest_plasma_frequency_eV": 2.88, "highest_plasma_frequency_eV": 5.07, "resistivity_times_mean_free_path_along_best_axis_1e-16_ohm_m2": 14.1, "resistivity_times_mean_free_path_along_worst_axis_1e-16_ohm_m2": 37.0}, "structure": {"cell": {"a": 17.346, "b": 4.269, "c": 6.867, "beta": 109.8}, "sites": [["Pd", "4i", 0.1372, 0, 0.307], ["Pd", "4i", 0.4827, 0, 0.775], ["Ga", "2a", 0, 0, 0], ["Bi", "2c", 0, 0, 0.5], ["Bi", "4i", 0.3127, 0, 0.4135], ["Bi", "4i", 0.3529, 0, 0.9613]], "relaxed_in": "r²SCAN", "starting_structure": "a calculated one from the Alexandria database"}, "ground_state": {"method": "r²SCAN", "program": "dft", "energy_above_hull_meV_per_atom": 80, "magnetic_order": "none"}, "notes_on_the_results": {"notes": ["The plasma frequency is 5.07 eV along b, 3.92 at 8° from the normal to the ab plane and 2.88 at 8° from a, with a root mean square of 4.06. On their own k-mesh, these sums have 0.40 states per eV and atom at the Fermi level.", "The resistivity times λ is 14.1 × 10⁻¹⁶ Ω m² along b, 18.9 at 10° from c and 37.0 at 10° from the normal to the bc plane, with a harmonic mean of 19.9."]}, "run_times": {"this_property": ["r²SCAN single point with band energies, 8 runs (10 atoms, 200 k-points): from 20 s (bands at 791 k-points) to 57 s (bands at 995 k-points) on 16 vCPUs, summing to 4.4 min.", "BoltzTraP2, band interpolation and Boltzmann transport, 4 runs (10 atoms, 7 bands): from 4 s (112 irreducible k-points) to 17 s (1,990 irreducible k-points) on 4 vCPUs (Intel Xeon), summing to 32 s.", "Together these used 73 vCPU-minutes."]}}